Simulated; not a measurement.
{"formula": "InGa7O12", "space_group": "P-1", "property": "vacancy", "of": {"defect": "In vacancy", "charge": 0}, "method": {"name": "r²SCAN supercell, relaxed in a fixed cell", "program": "dft", "known_error": "In 25 pure metals the vacancy's energy was 0.3 eV from the measured one on average and up to 1.1 eV off, and five vacancies other than O's in compounds with a gap were 0.2 to 1.1 eV too low; no alloy or metallic compound was checked, and of magnetic compounds only two oxides, whose O vacancies were 0.3 and 0.9 eV too high."}, "notes": ["It is in a supercell of 120 atoms that repeats every 9.9 Å.", "In the compound the chemical potential of In is at most its element's, and wherever it is lower, the vacancy costs less by as much.", "Only the neutral defect was calculated, though in a crystal with a gap a charged one may cost less.", "The remaining notes are on the crystal's structure and ground state.", "The gap in r²SCAN is typically 20 to 30% too narrow, by our tests."], "values": {"formation_energy_with_its_atom_put_in_its_element_eV": 9.26, "the_same_with_no_atom_moved_eV": 10.49, "element_as": "tetragonal In (space group I4/mmm)", "change_of_net_moment_muB": 1.0}, "structure": {"cell": {"a": 7.648, "b": 7.747, "c": 8.508, "alpha": 72.23, "beta": 75.52, "gamma": 67.08}, "sites": [["In", "2i", 0.0227, 0.2895, 0.2882], ["Ga", "2i", 0.0923, 0.0959, 0.7071], ["Ga", "2i", 0.1645, 0.6662, 0.0469], ["Ga", "2i", 0.2274, 0.4593, 0.4589], ["Ga", "2i", 0.2801, 0.0402, 0.0355], ["Ga", "2i", 0.3498, 0.8414, 0.4509], ["Ga", "2i", 0.4175, 0.4071, 0.7948], ["Ga", "2i", 0.4774, 0.2107, 0.2099], ["O", "2i", 0.0352, 0.3173, 0.536], ["O", "2i", 0.0561, 0.2724, 0.0384], ["O", "2i", 0.1259, 0.8711, 0.1334], ["O", "2i", 0.1369, 0.8988, 0.6093], ["O", "2i", 0.2163, 0.4606, 0.6877], ["O", "2i", 0.2259, 0.4456, 0.2201], ["O", "2i", 0.3023, 0.0197, 0.8104], ["O", "2i", 0.3021, 0.0537, 0.2687], ["O", "2i", 0.3708, 0.6182, 0.8786], ["O", "2i", 0.3724, 0.6361, 0.3702], ["O", "2i", 0.4452, 0.2248, 0.4411], ["O", "2i", 0.4649, 0.1912, 0.973]], "relaxed_in": "r²SCAN", "starting_structure": "an ordered model of a disordered alloy, made by putting other elements into a structure from the Materials Project or the Crystallography Open Database and relaxing it with the learned potential PET-OMat"}, "ground_state": {"method": "r²SCAN", "program": "dft", "energy_above_hull_meV_per_atom": 7, "magnetic_order": "none"}, "notes_on_the_results": {"notes": ["Relaxing moves the nearest atoms: 6 O by between 0.45 Å inwards and 0.12 Å outwards. That counts only the distance from the site, and the whole move is up to 1.11 Å. The distances that shorten by 0.4 Å or more, to under 3.6 Å, are 1 O–O from 3.35 to 1.32 Å, 2 Ga–O from 3.73 to 2.81 Å, 1 O–O from 3.07 to 2.65 Å and 1 O–O from 3.18 to 2.73 Å.", "The crystal's gap in r²SCAN is 2.79 eV, and the vacancy leaves 2.0 electrons in it, about 0.5 eV above the valence band, and 1.0 empty states in it, about 1.6 eV above the valence band. Further filled levels lie up to about 0.1 eV above the valence band.", "A learned potential (PET-OMat) gave DFT its first guess. It also pushed the atoms around this vacancy to look for other minima, and the lowest that it reached in that way led DFT to the form that counts. Such a search can miss a still lower one. Four further starting structures for DFT had a new bond between two of the vacancy's anions. Those gave no clearly lower form. Also relaxed: the same site from its first guess, 0.36 eV higher (its largest move is O's 0.33 Å); the same site from a starting structure with bonded anions, 1.15 eV higher (its largest move is O's 1.97 Å, its shortest new contact is O–O at 1.37 Å and its highest filled level lies about 0.9 eV above the valence band); the same site from a starting structure with bonded anions, 1.36 eV higher (its largest move is O's 1.93 Å, its shortest new contact is O–O at 1.38 Å and its highest filled level lies about 0.9 eV above the valence band)."]}, "run_times": {"this_property": ["The learned potential PET-OMat, relaxations of a supercell with a vacancy (119 atoms, 1 defect position): 73 s on 16 vCPUs (Intel Xeon).", "r²SCAN relaxation in a fixed cell, 15 runs (6 k-points): from 42 s (120 atoms, 5 steps) to 4.5 min (119 atoms, spin-polarised, 9 steps) on 16 vCPUs (AMD EPYC), summing to 38 min.", "r²SCAN single point, 22 runs: from 8 s (40 atoms, 36 k-points) to 2.3 min (119 atoms, 12 k-points, spin-polarised) on 16 vCPUs, summing to 31 min.", "Together these used 19 vCPU-hours.", "Its runs, timed or not, include those on the perfect crystal, but not any shared ones behind its element's energy."]}}